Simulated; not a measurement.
{"formula": "RbVF4", "space_group": "Cmmm", "property": "altermagnetism and spin splitting", "method": {"name": "r²SCAN+U (U = 1 eV on V)", "program": "dft", "known_error": "Its classing of a given order agreed with a second analysis for all 137 antiferromagnets in our tests, so it is as sure as the calculated order and structure."}, "notes": ["In the calculated order, spins are opposed in all of the V–V pairs at 3.90 Å and in none at 5.50 Å. The real crystal's pattern can be another.", "The remaining notes are on the crystal's structure and ground state.", "In our tests on five chlorides and bromides, the gap in r²SCAN with a U was up to 1.5 eV too narrow. We have tested no fluoride, whose gap may be several eV too narrow.", "r²SCAN+U can choose the wrong magnetic order, or give one to a crystal that really has none.", "With a U, an order of the d orbitals can distort a crystal far more than it really does."], "values": {"is_altermagnet": false, "largest_spin_moment_within_a_sphere_μB": 1.5}, "structure": {"cell": {"a": 5.5, "b": 5.529, "c": 6.426}, "sites": [["Rb", "2a", 0, 0, 0], ["V", "2c", 0.5, 0, 0.5], ["F", "4f", 0.25, 0.25, 0.5], ["F", "4l", 0, 0.5, 0.2054]], "relaxed_in": "r²SCAN+U (U = 1 eV on V)", "starting_structure": "a calculated one from the Materials Cloud three-dimensional crystals database, as copied in the data set Massive Atomic Diversity"}, "ground_state": {"method": "r²SCAN+U", "program": "dft", "energy_above_hull_meV_per_atom": 28, "magnetic_order": "antiferromagnetic"}, "notes_on_the_results": {"notes": ["It isn't an altermagnet, since a translation takes one spin's atoms to the other's, which makes the two spins' bands the same at every k-point. None of the orders that were searched is one.", "The remaining notes are on the crystal's structure and ground state.", "The crystal's structure is within 0.1 Å of space group P4/mmm.", "The crystal's relaxation began in space group P4/mmm with 6 atoms in the primitive cell, and didn't keep that symmetry.", "The crystal lies 28 meV per atom above another structure of this formula, one built by analogy with a form of RbMnF₄, in space group Pbcm."]}}